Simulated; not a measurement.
{"formula": "Na4Y3CrS8", "space_group": "R-3m", "property": "relaxed structure and formation energy", "method": {"name": "r²SCAN", "program": "dft", "known_error": "On compounds other than oxides and halides in our tests, it missed measured formation enthalpies by 0.06 eV per atom and volumes by 1.6% on average. Its competing phases and elements may have used any of our builds. Put on one zero, their energies agreed within 0.13 meV per atom in nine of ten, but about one magnetic run in fifty ended in another state."}, "notes": ["A learned potential took the relaxation's first steps, and DFT finished it. No distortion of lower symmetry was looked for, except any that an order of spins or orbitals brings, so the crystal may be unstable against one.", "The hull is built from a list of measured and predicted phases of these elements, in the same method. Most of those were relaxed by a learned potential and then loosely by DFT, which in a few left the potential's cell as it was.", "In our tests the cohesive energies of 22 transition metals missed by 0.4 eV per atom on average, and a compound carries its elements' errors in proportion.", "A label such as Na1 counts that element's sites, in the structure's order.", "Our list of phases has no other structure of this formula, so none was compared.", "r²SCAN can choose the wrong magnetic order, or give one to a crystal that really has none."], "caution": "Some of these results are doubtful; see the notes after them.", "structure": {"cell": {"a": 7.757, "c": 19.83}, "sites": [["Na", "3a", 0, 0, 0], ["Na", "9e", 0.5, 0, 0], ["Y", "9d", 0.5, 0, 0.5], ["Cr", "3b", 0, 0, 0.5], ["S", "6c", 0, 0, 0.2438], ["S", "18h", 0.1553, 0.8447, 0.573]], "relaxed_in": "r²SCAN", "before_relaxation": {"source": "a calculated one from the Alexandria database", "space_group": "R-3m", "cell": {"a": 7.777, "c": 20.028}, "sites": [["Na", "3a", 0, 0, 0], ["Na", "9e", 0.5, 0, 0], ["Y", "9d", 0.5, 0, 0.5], ["Cr", "3b", 0, 0, 0.5], ["S", "6c", 0, 0, 0.2435], ["S", "18h", 0.1548, 0.8452, 0.5724]]}}, "values": {"formation_energy_eV_per_atom": -1.878, "energy_above_hull_meV_per_atom": 49, "cohesive_energy_eV_per_atom": 4.61, "band_gap_eV": 1.65, "density_g_per_cm3": 3.22, "volume_Å3_per_atom": 21.53, "magnetic_order": "antiferromagnetic", "kind_of_order_is_decided_in_this_method": true, "net_moment_μB_per_formula_unit": 0.0, "dimensions_of_bonding": 3, "is_polar": false, "nearest_neighbours_Å": {"Cr–S": 2.54, "Y–S": 2.71, "Na–S": 2.85}, "neighbours": {"Na1": "6 S at 3.03 Å [NaS₆ octahedron, angles 86 to 94°]", "Na2": "6 S (4 at 2.85 and 2 at 2.86 Å) [NaS₆ octahedron, angles 79 to 101°]", "Y": "6 S (2 at 2.71 and 4 at 2.73 Å) [YS₆ octahedron, angles 81 to 99°]", "Cr": "6 S at 2.54 Å [CrS₆ octahedron]", "S1": "3 Y at 2.71 Å and 3 Na at 2.86 Å", "S2": "1 Cr at 2.54 Å, 2 Y at 2.73 Å and 3 Na (2 at 2.85 and 1 at 3.03 Å)"}, "shortest_distances_of_other_pairs_Å": {"Na–Na": 3.88, "Y–Y": 3.88, "Y–Cr": 3.88, "Na–Y": 3.99, "Na–Cr": 3.99}, "lowest_mixture_of_other_formulas": [{"formula": "NaYS2", "space_group": "R-3m", "share_of_atoms": 0.75, "formation_energy_eV_per_atom": -2.146, "structure_is_from": "the Materials Project"}, {"formula": "NaCrS2", "space_group": "R-3m", "share_of_atoms": 0.25, "formation_energy_eV_per_atom": -1.269, "structure_is_from": "the Materials Project"}], "energy_above_that_mixture_meV_per_atom": 49}, "notes_on_the_results": {"notes": ["Through its 6 S, Na1 shares edges with 6 Na and 6 Y, and corners with 6 Cr. Through its 6 S, Na2 shares edges with 6 Na, 4 Y and 2 Cr, and corners with 6 Y. Through its 6 S, Y shares edges with 6 Na, 4 Y and 2 Cr, and corners with 6 Na. Through its 6 S, Cr shares edges with 6 Na and 6 Y, and corners with 6 Na.", "The formation energy is relative to bcc Na, hcp Y (ferromagnetic in r²SCAN, unlike the real metal; the moments lower that metal by about 40 meV per Y atom), antiferromagnetic bcc Cr and orthorhombic S₈.", "Whether the band gap is direct is left open, since the calculated cell, of 32 atoms, is nearly 8 copies of a smaller one, whose bands it folds together.", "Without a U, the gap in r²SCAN of a compound with moments on an open d shell can be several times too narrow."]}, "run_times": {"relaxation_and_ground_state": ["The learned potential PET-OMat, first guess at the structure, which DFT may not use (16 atoms): 10 s on 4 vCPUs (AMD EPYC).", "r²SCAN single point, 5 runs: from 10 s (16 atoms, 3×3×3 k-mesh, spin-polarised, light settings) to 33 s (32 atoms, 16 k-points, spin-polarised, light settings) on 4 vCPUs (Intel Xeon), summing to 92 s.", "r²SCAN single point, 5 runs (spin-polarised): from 11 s (16 atoms, 128 k-points) to 45 s (32 atoms, 64 k-points) on 16 vCPUs (Intel Xeon), summing to 99 s.", "r²SCAN relaxation (16 atoms, 3×3×3 k-mesh, spin-polarised, 6 steps): 13 s on 16 vCPUs (Intel Xeon).", "r²SCAN single point with band energies, 3 runs (32 atoms, 64 k-points, spin-polarised): from 53 s (bands at 20 k-points) to 81 s (bands at 66 k-points) on 16 vCPUs (Intel Xeon), summing to 3.3 min.", "Together these used 89 vCPU-minutes."]}}